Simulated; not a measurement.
{"formula": "SiP2", "space_group": "Pa-3", "property": "dilute substitutional solute", "of": {"solute": "As"}, "method": {"name": "r²SCAN supercell, relaxed in a fixed cell and corrected for its strain", "program": "dft", "known_error": "In pure non-magnetic metals, plain r²SCAN missed 22 measured heats of solution by 0.13 eV on average and up to 0.5, 32 changes of volume by 0.6 Å³ and up to 3.8, with transition metals' the worst, and 18 bindings with a vacancy by 0.07 eV and up to 0.2, and all three heats at saturation were 0.3 to 0.7 eV too high; no compound was checked."}, "notes": ["One atom of As took the place of one of P or Si in a supercell of 48 atoms that repeats every 9.9 Å, and the atoms were relaxed in the fixed cell. Each of two unlike sites was calculated.", "The remaining notes are on the crystal's structure and ground state.", "A real form can lie above another if it is made at high pressure or temperature. DFT can also misrank two forms, as r²SCAN puts rutile above anatase, and hcp Co above bcc."], "caution": "Some of these results are doubtful; see the notes after them.", "structure": {"cell": {"a": 5.725}, "sites": [["Si", "4a", 0, 0, 0], ["P", "8c", 0.3914, 0.3914, 0.3914]], "relaxed_in": "r²SCAN", "starting_structure": "a measured one from the Crystallography Open Database"}, "values": {"replaces": "P", "heat_of_solution_from_its_element_eV": 0.35, "chemical_potential_of_the_replaced_atom_for_that_heat_from_its_element_eV": -0.07, "heat_of_solution_at_saturation_eV": 0.37, "change_of_volume_Å3_per_solute_atom": 3.9, "strongest_binding_with_a_neighbouring_vacancy_that_is_not_rare_at_that_chemical_potential_eV": null}, "ground_state": {"method": "r²SCAN", "program": "dft", "energy_above_hull_meV_per_atom": 14, "magnetic_order": "none"}, "notes_on_the_results": {"notes": ["With a lone vacancy of Si, a check fails. It seems to shift the Fermi level of so small a supercell, which can make its energy far too high. So any figure below for the binding energy is only as calculated, and doesn't count as a value.", "Its heat of solution on P is 0.35 eV, counted from black As (space group Cmce, not its usual form). That is for the growth of the host that favours the solute most, with a chemical potential, counted from the element at 0 K, of −0.07 eV for P, in equilibrium with solid SiP from the Materials Project. The heat would be 1.01 eV on Si, in the growth that favours each. So those differences needn't be site preferences. The As prefers the site of P to that of Si by 0.80 eV where the host is grown poorest in P, and the site of P to that of Si by 0.59 eV where it is poorest in Si. At saturation the heat on P is 0.37 eV, with chemical potentials, counted from the elements at 0 K, of −0.02 eV for As and −0.07 eV for P, in equilibrium with solid SiAs₂ from the Materials Project. The higher the heat at saturation, the less dissolves.", "With the As on P, relaxing moves the nearest atoms: 1 P by 0.06 Å outwards; 3 Si by 0.06 Å outwards. The As ends 0.03 Å off the site, and as nearest neighbours has 1 P at 2.25 Å and 3 Si at 2.46 Å. By the cell's stress and the host's bulk modulus, each atom of As would swell the crystal by 3.9 Å³, or 25% of a mean atom's volume. This state has no moments, and no run started with one on the solute.", "On Si the As would change the volume by +6.4 Å³, and has 6 P at 2.50 Å.", "Its binding energy with a vacancy of P at 2.15 Å is 0.26 eV, so they attract. There the As, which is on P, moves 0.32 Å towards the empty site, which is 15% of the way. With other neighbours it is 0.29 eV for Si at 2.41 Å. Each is counted from the solute and the vacancy in cells of their own, with every cell corrected for its strain. A lone vacancy takes 1.62 eV on P and 2.92 eV on Si, in the growth for which the heat of solution is given. A kind that takes over 0.3 eV more than the cheapest is rare, and its binding doesn't count.", "No site between the atoms was calculated. Each cell was relaxed again after the As, or a lone vacancy's neighbour, had been pushed 0.3 Å off its place, so that no symmetry could hold it. That gained no more than 0.02 eV. A lower form may still have been missed. Zero-point motion and the entropy of vibrations are left out.", "The remaining notes are on the crystal's structure and ground state.", "The crystal lies 14 meV per atom above another structure of this formula, one from the Materials Project in space group Pbam, whose strongest bonds, judged by their lengths, form layers."]}, "run_times": {"this_property": ["Choice of a supercell: 2 s on 16 vCPUs (Intel Xeon).", "r²SCAN single point, 3 runs (12 atoms, 864 k-points): 12 to 13 s each on 4 vCPUs (AMD EPYC), summing to 37 s.", "r²SCAN single point, 6 runs (6×6×6 k-mesh): from 23 s to 1.8 min (both of those: 47 atoms) on 16 vCPUs (AMD EPYC), summing to 4.5 min.", "r²SCAN relaxation in a fixed cell, 18 runs (3×3×3 k-mesh): from 7 s (47 atoms, 5 steps) to 39 s (48 atoms, 5 steps) on 16 vCPUs, summing to 6.1 min.", "Together these used 2.9 vCPU-hours.", "Its runs, timed or not, include those on the perfect crystal, but not any shared ones behind its elements' energies and its competing phases."]}}